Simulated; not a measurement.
{"formula": "SrMg9Pd2", "space_group": "I4_1/amd", "property": "plasma frequency and Fermi velocity", "method": {"name": "r²SCAN", "program": "The DFT code and BoltzTraP2 26.3.1", "known_error": "In our tests on 28 metals, its plasma frequencies missed the measured ones by 13% in the median and were mostly too high, most of all in the magnets Fe and FeSn, at 1.7 and 2.6 times the measured."}, "notes": ["BoltzTraP2 interpolated the bands from 5515 irreducible k-points. The sums over the Fermi surface are at 300 K, without spin–orbit coupling. The plasma frequency is Drude's, unscreened. All electrons are taken to have one mean free path λ, which isn't calculated. Correlations that make electrons heavier are left out."], "structure": {"origin_choice": 2, "cell": {"a": 11.796, "c": 7.693}, "sites": [["Sr", "4a", 0, 0.75, 0.125], ["Mg", "4b", 0, 0.25, 0.375], ["Mg", "32i", 0.1235, 0.0514, 0.1948], ["Pd", "8d", 0, 0, 0.5]], "relaxed_in": "r²SCAN", "starting_structure": "a calculated one from the Alexandria database"}, "values": {"plasma_frequency_eV": 3.92, "rms_fermi_velocity_1e5_m_per_s": 4.68, "resistivity_times_mean_free_path_1e-16_ohm_m2": 16.3, "lowest_plasma_frequency_eV": 3.54, "highest_plasma_frequency_eV": 4.1, "resistivity_times_mean_free_path_along_best_axis_1e-16_ohm_m2": 15.1, "resistivity_times_mean_free_path_along_worst_axis_1e-16_ohm_m2": 19.3}, "ground_state": {"method": "r²SCAN", "program": "dft", "energy_above_hull_meV_per_atom": 25, "magnetic_order": "none"}, "notes_on_the_results": {"notes": ["The plasma frequency is 4.10 eV in the ab plane and 3.54 along c, with a root mean square of 3.92. On their own k-mesh, these sums have 0.60 states per eV and atom at the Fermi level.", "The resistivity times λ is 15.1 × 10⁻¹⁶ Ω m² in the ab plane and 19.3 along c, with a harmonic mean of 16.3."]}, "run_times": {"this_property": ["r²SCAN single point with band energies, 19 runs (24 atoms, 96 k-points): from 12 s (bands at 26 k-points) to 1.7 min (bands at 919 k-points) on 16 vCPUs, summing to 19 min.", "BoltzTraP2, band interpolation and Boltzmann transport, 6 runs (24 atoms, 10 bands): from 4 s (26 irreducible k-points) to 33 s (1,881 irreducible k-points) on 4 vCPUs (AMD EPYC), summing to 61 s.", "BoltzTraP2, band interpolation and Boltzmann transport (24 atoms, 10 bands, 5,515 irreducible k-points): 3.4 min on 32 vCPUs (AMD EPYC).", "Together these used 7.0 vCPU-hours."]}}